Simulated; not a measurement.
{"formula": "Zr6GaSb2", "space_group": "P-62m", "property": "relaxed structure and formation energy", "method": {"name": "r²SCAN", "program": "dft", "known_error": "On compounds other than oxides and halides in our tests, it missed measured formation enthalpies by 0.06 eV per atom and volumes by 1.6% on average. Its competing phases and elements may have used any of our builds. Put on one zero, their energies agreed within 0.13 meV per atom in nine of ten, but about one magnetic run in fifty ended in another state."}, "notes": ["A learned potential took the relaxation's first steps, and DFT finished it. No distortion of lower symmetry was looked for, except any that an order of spins or orbitals brings, so the crystal may be unstable against one.", "The values with spin–orbit coupling rest on a further run, with no atom moved. All the others leave it out.", "The hull is built from a list of measured and predicted phases of these elements, in the same method. Most of those were relaxed by a learned potential and then loosely by DFT, which in a few left the potential's cell as it was.", "In our tests the cohesive energies of 22 transition metals missed by 0.4 eV per atom on average, and a compound carries its elements' errors in proportion.", "The states at the Fermi level are averaged over about 0.1 eV.", "A label such as Zr1 counts that element's sites, in the structure's order.", "The formation energy is relative to ω-Zr (lower in r²SCAN than its usual form), α-Ga and rhombohedral Sb.", "Our list of phases has no other structure of this formula, so none was compared."], "values": {"formation_energy_eV_per_atom": -0.737, "energy_above_hull_meV_per_atom": 0, "cohesive_energy_eV_per_atom": 5.41, "band_gap_eV": 0.0, "states_at_fermi_level_per_eV_per_atom": 0.3, "unenhanced_sommerfeld_coefficient_mJ_per_K2_per_mol_of_atoms": 0.7, "density_g_per_cm3": 7.21, "volume_Å3_per_atom": 22.04, "magnetic_order": "none", "formation_energy_with_spin_orbit_eV_per_atom": -0.737, "band_gap_with_spin_orbit_eV": 0.0, "states_at_fermi_level_with_spin_orbit_per_eV_per_atom": 0.3, "dimensions_of_bonding": 3, "is_polar": false, "nearest_neighbours_Å": {"Zr–Ga": 2.71, "Zr–Sb": 2.94}, "neighbours": {"Zr1": "4 Sb at 3.05 Å, 1 Ga at 3.07 Å and 6 Zr (4 at 3.32 and 2 at 3.34 Å)", "Zr2": "2 Ga at 2.71 Å, 2 Sb at 2.94 Å and 8 Zr (2 at 3.23, 4 at 3.32 and 2 at 3.34 Å)", "Ga": "9 Zr (6 at 2.71 and 3 at 3.07 Å) [tricapped trigonal prism]", "Sb": "9 Zr (3 at 2.94 and 6 at 3.05 Å)"}, "shortest_distances_of_other_pairs_Å": {"Ga–Ga": 3.93, "Sb–Sb": 3.93}, "lowest_mixture_of_other_formulas": [{"formula": "Zr5GaSb2", "space_group": "I4/mcm", "share_of_atoms": 0.889, "formation_energy_eV_per_atom": -0.799, "structure_is_from": "our own calculations"}, {"formula": "Zr", "share_of_atoms": 0.111}], "energy_above_that_mixture_meV_per_atom": -27}, "structure": {"cell": {"a": 7.634, "c": 3.93}, "sites": [["Zr", "3f", 0.4022, 0, 0], ["Zr", "3g", 0.7555, 0, 0.5], ["Ga", "1a", 0, 0, 0], ["Sb", "2d", "1/3", "2/3", 0.5]], "relaxed_in": "r²SCAN", "before_relaxation": {"source": "a calculated one from the Alexandria database", "space_group": "P-62m", "cell": {"a": 7.667, "c": 3.925}, "sites": [["Zr", "3f", 0.402, 0, 0], ["Zr", "3g", 0.7543, 0, 0.5], ["Ga", "1a", 0, 0, 0], ["Sb", "2d", "1/3", "2/3", 0.5]]}}, "notes_on_the_results": {"notes": ["The relaxed crystal is itself among the listed phases, one from Alexandria.", "No lower state came from starting with parallel spins."]}, "run_times": {"relaxation_and_ground_state": ["The learned potential PET-MAD, first guess at the structure, which DFT may not use (9 atoms): 17 s on 4 vCPUs (AMD EPYC).", "r²SCAN single point, 5 runs (9 atoms): from 9 s (225 k-points, light settings) to 18 s (637 k-points) on 4 vCPUs, summing to 74 s.", "r²SCAN relaxation (9 atoms, 250 k-points, 6 steps): 24 s on 4 vCPUs (AMD EPYC).", "r²SCAN single point with band energies (9 atoms, 250 k-points, bands at 128 k-points): 7 s on 16 vCPUs (AMD EPYC).", "r²SCAN single point with density of states (9 atoms, 128 k-points, 1,024-point k-mesh for the density of states): 19 s on 4 vCPUs (AMD EPYC).", "r²SCAN+SOC single point with density of states (9 atoms, 128 k-points, 1,024-point k-mesh for the density of states): 27 s on 16 vCPUs (AMD EPYC).", "Together these used 18 vCPU-minutes."]}}